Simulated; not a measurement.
{"formula": "K2CeTeO6", "space_group": "Fm-3m", "property": "Bader charges", "method": {"name": "r²SCAN, with Bader's analysis of the density", "program": "our DFT code", "known_error": "In our tests on over 100 crystals, our DFT code's and VASP's mean charges of an element differed by 0.01 e in the median, and by about 0.3 e at most, in perchlorates, where our DFT code's match a calculation with all the electrons."}, "notes": ["A Bader charge is not an oxidation state: in a salt it's usually smaller, and in an alloy it also counts how the atoms share the space.", "Our own script averages the atoms' charges, and gives any maximum of the density on a bond between two like atoms of a non-metal or metalloid to those atoms.", "The values leave out spin–orbit coupling.", "The remaining notes are on the crystal's structure and ground state.", "The gap in r²SCAN is typically 20 to 30% too narrow, by our tests."], "values": {"mean_charges_e": {"K": 0.85, "Ce": 2.41, "Te": 3.44, "O": -1.26}, "mean_basin_volumes_Å3": {"K": 17.2, "Ce": 15.4, "Te": 8.5, "O": 14.3}}, "structure": {"cell": {"a": 8.327}, "sites": [["K", "8c", 0.25, 0.25, 0.25], ["Ce", "4a", 0, 0, 0], ["Te", "4b", 0.5, 0.5, 0.5], ["O", "24e", 0.2679, 0, 0]], "relaxed_in": "r²SCAN", "starting_structure": "a calculated one from the Alexandria database"}, "ground_state": {"method": "r²SCAN", "program": "our DFT code", "energy_above_hull_meV_per_atom": 0, "magnetic_order": "none"}, "run_times": {"this_property": ["Our DFT code, r²SCAN single point with Bader charges (10 atoms, 7×7×7 k-mesh): 15 s on 4 vCPUs (Intel Xeon)."]}}